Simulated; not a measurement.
{"formula": "La3IrC4", "space_group": "C2/m", "property": "Bader charges", "method": {"name": "r²SCAN, with Bader's analysis of the density", "program": "our DFT code", "known_error": "In our tests on over 100 crystals, our DFT code's and VASP's mean charges of an element differed by 0.01 e in the median, and by about 0.3 e at most, in perchlorates, where our DFT code's match a calculation with all the electrons."}, "notes": ["A Bader charge is not an oxidation state: in a salt it's usually smaller, and in an alloy it also counts how the atoms share the space.", "Our own script averages the atoms' charges, and gives any maximum of the density on a bond between two like atoms of a non-metal or metalloid to those atoms.", "Electrons between the atoms, as in an electride, count as an atom's unless the density has a maximum there.", "The values leave out spin–orbit coupling."], "structure": {"cell": {"a": 16.858, "b": 3.888, "c": 4.457, "beta": 98.9}, "sites": [["La", "2a", 0, 0, 0], ["La", "4i", 0.1752, 0, 0.7126], ["Ir", "2d", 0, 0.5, 0.5], ["C", "4i", 0.3301, 0, 0.7751], ["C", "4i", 0.3993, 0, 0.6685]], "relaxed_in": "r²SCAN", "starting_structure": "a calculated one from the Alexandria database"}, "values": {"mean_charges_e": {"La": 1.51, "Ir": -0.67, "C": -0.97}, "mean_basin_volumes_Å3": {"La": 22.0, "Ir": 23.1, "C": 13.9}}, "ground_state": {"method": "r²SCAN", "program": "our DFT code", "energy_above_hull_meV_per_atom": 5, "magnetic_order": "none"}, "notes_on_the_results": {"notes": ["The remaining notes are on the crystal's structure and ground state.", "The crystal's relaxation began in space group P-1 with 8 atoms in the primitive cell, and ended within 0.03 Å of the higher symmetry of space group C2/m."]}, "run_times": {"this_property": ["Our DFT code, r²SCAN single point with Bader charges (8 atoms, 630 k-points): 18 s on 16 vCPUs (AMD EPYC)."]}}